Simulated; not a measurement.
{"formula": "Y2Zn3Ga2", "space_group": "C2/m", "property": "Bader charges", "method": {"name": "r²SCAN, with Bader's analysis of the density", "program": "our DFT code", "known_error": "In our tests on over 100 crystals, our DFT code's and VASP's mean charges of an element differed by 0.01 e in the median, and by about 0.3 e at most, in perchlorates, where our DFT code's match a calculation with all the electrons."}, "notes": ["Sites are numbered by element in the order of the structure's list, and are given only where an element's atoms differ by 0.05 e or more.", "A Bader charge is not an oxidation state: in a salt it's usually smaller, and in an alloy it also counts how the atoms share the space.", "Our own script averages the atoms' charges, and gives any maximum of the density on a bond between two like atoms of a non-metal or metalloid to those atoms.", "Electrons between the atoms, as in an electride, count as an atom's unless the density has a maximum there."], "values": {"mean_charges_e": {"Y": 1.57, "Zn": -0.48, "Ga": -0.85}, "charges_of_unlike_sites_e": {"Zn1": -0.44, "Zn2": -0.5}, "mean_basin_volumes_Å3": {"Y": 16.7, "Zn": 18.3, "Ga": 22.3}}, "structure": {"cell": {"a": 10.433, "b": 4.255, "c": 6.511, "beta": 113.06}, "sites": [["Y", "4i", 0.3473, 0, 0.2343], ["Zn", "2a", 0, 0, 0], ["Zn", "4i", 0.0894, 0, 0.4169], ["Ga", "4i", 0.3515, 0, 0.7494]], "relaxed_in": "r²SCAN", "starting_structure": "a calculated one from the Alexandria database"}, "ground_state": {"method": "r²SCAN", "program": "our DFT code", "energy_above_hull_meV_per_atom": 64, "magnetic_order": "none"}, "run_times": {"this_property": ["Our DFT code, r²SCAN single point with Bader charges (7 atoms, 672 k-points): 10 s on 16 vCPUs (AMD EPYC)."]}}